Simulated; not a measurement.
{"material": "amorphous SiO₂/largely crystalline HfO₂ with an oxide layer of 50% Ge and 50% Nb", "family": "dipole layers between amorphous silica and largely crystalline hafnia", "design": {"dopant": "Nb", "codopant": "Ge", "share": 50}, "added_cations_1e14_per_cm2": {"Ge": 3.63, "Nb": 3.63}, "method": "Learned potentials made this structure. NEP89 quenched the two films, and PET-MAD relaxed them, and then, with every mass set to 25 u, melted the middle of the stack at 5000 K, held it at 3200 K for 4.5 ps, cooled it to 1400 K in 9 ps and then to 100 K, and relaxed it. r²SCAN at 500 eV (PAW, Γ point, dipole correction) then relaxed it for up to 12 steps, towards 0.12 eV/Å. Atoms tagged 0 stayed where the potentials put them, and those tagged 2 moved as one body. The undoped stacks' and crystalline oxides' values were calculated beforehand in the DFT code, with the same PAW files. A threshold shift is the vacuum step of a blank, which is the same stack with a layer of HfO₂, less this stack's.", "check_against_measurements": "This method missed its check: for six elements, differences between mean shifts were 0.32 V off, where 0.25 was allowed and predicting no change gives 0.44. That supports a large change's direction, and not its size. The other quantities are unchecked. No measured shift was compared for Ge. No measured shift was compared for Nb.", "limits": "There is no silicon channel, gate metal or fixed charge, and the layer was put at the interface by hand. The potentials have no explicit long-range electrostatics. PET-MAD's energies favour large dipoles more than r²SCAN's do, so it probably exaggerates differences between layers. The slab's free faces can set its gap. The melt's height is fixed by an assumed volume for each oxide, which the added thickness mostly repeats.", "note": "This is one small glass. Its step scatters from glass to glass by 0.6 to 1.2 V, depending on the layer, so only the mean of many is a prediction. A state's shares are as the DFT code divides it among the atoms, and another division would give other shares.", "zero_of_the_shifts": "The blank only adds HfO₂ to HfO₂, which should shift nothing, yet its vacuum step lies 0.26 ± 0.05 V from that of the stack with no layer, for an unknown cause. So the zero of these shifts is unsure by about that much, and those from the blank were mostly more negative than the measured ones. This layer's mean shift is negative from the blank and positive from the stack with no layer, so the calculation doesn't show which way it moves a threshold.", "threshold_shift_of_all_cells_V": {"mean": -0.135, "standard_error": 0.064, "cells": 125, "mean_from_the_stack_with_no_layer": 0.124}, "r2SCAN": {"vacuum_step_hafnia_less_silica_eV": -0.716, "slab_gap_eV": 3.179, "highest_filled_state_shares": {"O": 0.95, "Si": 0.0, "Hf": 0.05, "Nb": 0.0, "Ge": 0.0}, "lowest_empty_state_shares": {"O": 0.35, "Si": 0.02, "Hf": 0.02, "Nb": 0.57, "Ge": 0.04}, "threshold_shift_V": 0.262, "largest_force_left_eV_per_angstrom": 0.119, "dopants": {"Ge": {"effective_coordination_number": 4.5, "oxygen_bond_angstrom": 1.803, "share_of_its_oxygens_on_Si": 0.27, "share_of_its_oxygens_on_Hf": 0.47}, "Nb": {"effective_coordination_number": 4.81, "oxygen_bond_angstrom": 1.94, "share_of_its_oxygens_on_Si": 0.32, "share_of_its_oxygens_on_Hf": 0.42}}, "Si_O_Si_bridges": 43, "oxygens_on_one_Si": 10, "O_O_bonds": 0}, "structure_from_the_learned_potentials": {"cell_angstrom": [10.5, 10.5, 30.0], "elements": "O O Si Si Si O O O Si O O Si O O Si O Si O Si Si O O O O O Si O Si O O O O Si O Si Si O O Si O O O O Si O O O O O O Si O O Si O O O O O O Si O Si O Si Si O O O Si Si O O O O O O O Hf O O Hf O Hf O Hf Hf O Hf O Hf Hf O O Hf O O O Hf O O O O O O Hf O O Hf O O Hf O O Hf O Hf O Hf O Hf Hf Hf O Hf O Hf O O O Hf O O O O O O O O O Hf O O Hf Nb Ge O O O O O O O O O Nb O Ge O O O Nb Nb O Ge Ge O O O O", "tags": "11100011100110011011101000011110000000100010011110101111001111101011100022111121112122111221121122212221122111211111211112212211121212112211111211111111111111111111111111", "positions_angstrom": [[6.359, 1.035, 10.973], [5.301, 2.901, 15.368], [0.706, 6.459, 11.313], [5.177, 0.056, 7.038], [10.236, 8.836, 7.424], [8.065, 0.122, 8.738], [5.54, 5.04, 13.376], [9.198, 1.681, 14.858], [5.872, 1.083, 12.52], [1.141, 4.42, 7.818], [4.697, 5.555, 5.858], [0.145, 1.21, 11.564], [2.695, 2.399, 16.532], [2.021, 5.082, 5.453], [1.091, 3.98, 6.252], [0.956, 7.947, 11.854], [4.571, 8.738, 13.031], [6.965, 6.523, 7.001], [8.971, 9.878, 9.852], [4.752, 4.221, 9.507], [1.307, 6.258, 9.808], [5.476, 10.496, 8.601], [7.9, 6.769, 9.345], [4.266, 1.364, 6.639], [8.49, 2.088, 7.009], [3.159, 6.142, 5.984], [2.283, 10.496, 5.668], [5.263, 1.12, 9.783], [1.281, 1.74, 10.538], [3.791, 0.881, 10.386], [5.238, 5.051, 10.812], [9.384, 10.019, 6.628], [2.674, 8.983, 6.182], [4.204, 9.258, 6.759], [2.622, 1.268, 6.652], [8.585, 3.684, 6.665], [8.774, 4.814, 7.845], [2.877, 6.382, 7.571], [2.308, 0.722, 9.796], [6.706, 0.15, 6.432], [2.934, 7.616, 5.3], [1.292, 8.655, 7.013], [1.989, 9.709, 10.296], [8.154, 0.487, 7.159], [1.854, 2.555, 6.073], [8.356, 8.746, 10.852], [3.169, 4.485, 9.368], [5.461, 10.051, 12.762], [5.206, 2.679, 9.428], [9.471, 7.399, 7.232], [9.448, 4.3, 15.998], [7.084, 4.106, 6.074], [7.181, 6.524, 11.889], [10.258, 2.578, 13.99], [4.717, 2.243, 12.728], [5.012, 8.379, 14.558], [10.009, 3.853, 5.818], [5.543, 4.683, 8.221], [3.049, 9.201, 12.777], [9.612, 6.314, 11.234], [8.272, 7.114, 10.864], [3.098, 6.704, 14.416], [1.736, 9.329, 11.86], [2.164, 1.002, 8.211], [5.664, 6.002, 12.048], [2.068, 5.464, 8.634], [1.224, 1.984, 14.227], [0.796, 0.013, 12.47], [10.028, 2.445, 12.413], [8.352, 6.4, 7.864], [6.032, 5.204, 6.748], [10.206, 9.215, 9.005], [9.382, 3.346, 23.056], [1.876, 10.207, 22.437], [4.701, 1.312, 17.9], [6.992, 4.317, 18.295], [4.831, 6.648, 19.287], [2.36, 5.018, 20.903], [3.319, 8.607, 22.886], [7.69, 6.802, 19.482], [7.639, 4.35, 20.922], [9.017, 8.554, 19.295], [9.961, 8.69, 24.7], [5.866, 3.874, 21.944], [1.907, 1.612, 24.362], [3.088, 1.57, 22.699], [6.254, 10.21, 17.977], [5.069, 5.744, 21.834], [3.367, 1.794, 19.374], [4.136, 3.389, 22.852], [8.694, 1.427, 22.851], [0.665, 0.052, 20.764], [1.769, 5.085, 16.415], [6.818, 4.763, 23.596], [5.983, 10.443, 21.596], [9.208, 3.058, 19.196], [9.773, 7.04, 22.815], [7.22, 7.753, 24.627], [5.944, 6.627, 23.675], [2.483, 10.358, 19.266], [9.887, 10.182, 22.56], [1.512, 3.562, 22.562], [1.988, 8.658, 24.516], [6.922, 2.012, 21.857], [2.37, 8.086, 16.537], [0.633, 6.933, 24.276], [1.73, 6.822, 22.577], [10.018, 1.747, 21.263], [5.038, 4.946, 18.394], [0.281, 8.596, 20.577], [1.899, 5.037, 24.585], [9.929, 1.443, 17.826], [0.597, 0.441, 16.568], [10.423, 3.204, 16.763], [7.241, 2.687, 19.594], [3.366, 0.371, 15.258], [8.727, 5.25, 22.817], [2.053, 7.115, 18.692], [0.664, 3.437, 20.612], [9.408, 0.601, 10.777], [1.195, 6.643, 20.481], [3.03, 5.183, 22.876], [0.519, 3.395, 24.256], [0.733, 4.7, 18.91], [8.389, 8.55, 23.222], [9.903, 1.43, 24.544], [3.424, 8.59, 19.037], [10.027, 5.168, 21.033], [5.297, 3.441, 19.982], [7.386, 10.343, 23.22], [8.895, 5.198, 19.119], [9.923, 5.221, 24.597], [4.422, 1.172, 20.947], [5.404, 8.398, 22.438], [7.425, 6.826, 22.238], [3.025, 8.087, 20.944], [3.949, 6.773, 23.937], [4.315, 0.031, 23.124], [10.16, 4.178, 14.475], [5.318, 9.212, 19.861], [6.156, 7.411, 20.648], [2.029, 1.822, 20.969], [3.332, 3.802, 18.463], [0.695, 10.28, 24.15], [0.651, 7.078, 17.101], [1.812, 1.142, 15.607], [7.719, 9.043, 17.876], [1.261, 2.284, 18.741], [10.215, 8.545, 17.309], [7.924, 1.483, 17.309], [7.919, 3.776, 15.706], [1.294, 5.482, 12.462], [9.785, 0.045, 19.217], [6.788, 0.749, 19.657], [0.505, 6.784, 15.156], [4.068, 7.577, 15.975], [4.737, 8.853, 17.37], [1.686, 3.791, 17.623], [7.006, 1.56, 13.578], [4.725, 5.968, 16.644], [4.807, 7.389, 12.138], [1.724, 5.542, 14.35], [7.392, 1.96, 15.411], [9.416, 5.593, 16.956], [4.607, 3.623, 13.816], [4.416, 1.493, 16.153], [2.98, 4.026, 14.12], [10.115, 6.827, 19.007], [6.03, 0.569, 15.964], [7.704, 8.997, 20.972]]}, "structure_after_r2SCAN": {"cell_angstrom": [10.5, 10.5, 30.0], "elements": "O O Si Si Si O O O Si O O Si O O Si O Si O Si Si O O O O O Si O Si O O O O Si O Si Si O O Si O O O O Si O O O O O O Si O O Si O O O O O O Si O Si O Si Si O O O Si Si O O O O O O O Hf O O Hf O Hf O Hf Hf O Hf O Hf Hf O O Hf O O O Hf O O O O O O Hf O O Hf O O Hf O O Hf O Hf O Hf O Hf Hf Hf O Hf O Hf O O O Hf O O O O O O O O O Hf O O Hf Nb Ge O O O O O O O O O Nb O Ge O O O Nb Nb O Ge Ge O O O O", "tags": "11100011100110011011101000011110000000100010011110101111001111101011100022111121112122111221121122212221122111211111211112212211121212112211111211111111111111111111111111", "positions_angstrom": [[6.381, 0.984, 10.983], [5.422, 2.765, 15.422], [0.737, 6.414, 11.361], [5.177, 0.056, 7.038], [10.236, 8.836, 7.424], [8.065, 0.122, 8.738], [5.644, 4.902, 13.387], [9.326, 1.52, 14.865], [5.949, 0.963, 12.55], [1.141, 4.42, 7.818], [4.697, 5.555, 5.858], [0.184, 1.16, 11.568], [2.825, 2.258, 16.585], [2.021, 5.082, 5.453], [1.091, 3.98, 6.252], [1.032, 7.903, 11.859], [4.617, 8.643, 13.073], [6.965, 6.523, 7.001], [8.97, 9.874, 9.858], [4.758, 4.198, 9.505], [1.313, 6.212, 9.84], [5.476, 10.496, 8.601], [7.929, 6.744, 9.355], [4.266, 1.364, 6.639], [8.49, 2.088, 7.009], [3.159, 6.142, 5.984], [2.283, 10.496, 5.668], [5.281, 1.106, 9.801], [1.293, 1.695, 10.524], [3.805, 0.884, 10.396], [5.244, 4.984, 10.834], [9.384, 10.019, 6.628], [2.674, 8.983, 6.182], [4.204, 9.258, 6.759], [2.622, 1.268, 6.652], [8.585, 3.684, 6.665], [8.774, 4.814, 7.845], [2.877, 6.382, 7.571], [2.334, 0.694, 9.79], [6.706, 0.15, 6.432], [2.934, 7.616, 5.3], [1.292, 8.655, 7.013], [2.053, 9.668, 10.281], [8.154, 0.487, 7.159], [1.854, 2.555, 6.073], [8.356, 8.729, 10.846], [3.179, 4.475, 9.348], [5.537, 9.922, 12.74], [5.228, 2.659, 9.423], [9.471, 7.399, 7.232], [9.588, 4.117, 16.096], [7.084, 4.106, 6.074], [7.192, 6.481, 11.88], [10.398, 2.438, 14.046], [4.795, 2.109, 12.801], [5.063, 8.31, 14.603], [10.009, 3.853, 5.818], [5.543, 4.683, 8.221], [3.107, 9.144, 12.788], [9.636, 6.321, 11.281], [8.289, 7.094, 10.876], [3.235, 6.541, 14.488], [1.807, 9.283, 11.848], [2.164, 1.002, 8.211], [5.698, 5.903, 12.08], [2.068, 5.464, 8.634], [1.353, 1.819, 14.279], [0.845, -0.048, 12.442], [10.149, 2.392, 12.468], [8.352, 6.4, 7.864], [6.032, 5.204, 6.748], [10.206, 9.215, 9.005], [9.568, 3.193, 23.161], [2.062, 10.054, 22.542], [4.842, 1.157, 17.968], [7.157, 4.173, 18.4], [5.033, 6.48, 19.377], [2.532, 4.868, 20.999], [3.505, 8.454, 22.991], [7.888, 6.643, 19.622], [7.819, 4.194, 21.039], [9.184, 8.392, 19.416], [10.147, 8.537, 24.806], [6.047, 3.724, 22.055], [2.093, 1.459, 24.467], [3.274, 1.417, 22.804], [6.42, 10.048, 18.046], [5.26, 5.591, 21.94], [3.553, 1.65, 19.479], [4.322, 3.236, 22.957], [8.88, 1.274, 22.956], [0.85, -0.105, 20.867], [1.898, 4.93, 16.488], [7.004, 4.61, 23.702], [6.167, 10.294, 21.691], [9.354, 2.885, 19.282], [9.959, 6.887, 22.92], [7.406, 7.6, 24.732], [6.13, 6.474, 23.781], [2.669, 10.199, 19.395], [10.073, 10.029, 22.666], [1.698, 3.409, 22.668], [2.174, 8.505, 24.621], [7.104, 1.854, 21.936], [2.519, 7.901, 16.602], [0.819, 6.78, 24.381], [1.916, 6.669, 22.682], [10.208, 1.592, 21.367], [5.207, 4.795, 18.458], [0.45, 8.437, 20.689], [2.085, 4.884, 24.69], [10.079, 1.27, 17.932], [0.726, 0.29, 16.637], [10.561, 3.023, 16.852], [7.391, 2.543, 19.716], [3.492, 0.217, 15.345], [8.913, 5.097, 22.922], [2.225, 6.979, 18.798], [0.853, 3.281, 20.707], [9.414, 0.582, 10.801], [1.366, 6.486, 20.584], [3.216, 5.03, 22.982], [0.705, 3.242, 24.362], [0.898, 4.529, 18.988], [8.575, 8.397, 23.327], [10.089, 1.277, 24.649], [3.61, 8.437, 19.154], [10.215, 5.007, 21.132], [5.455, 3.302, 20.083], [7.572, 10.19, 23.325], [9.067, 5.031, 19.208], [10.109, 5.068, 24.702], [4.606, 1.031, 21.056], [5.59, 8.245, 22.544], [7.611, 6.683, 22.346], [3.226, 7.929, 21.05], [4.135, 6.62, 24.042], [4.501, -0.122, 23.229], [10.313, 4.022, 14.579], [5.502, 9.058, 19.949], [6.328, 7.257, 20.757], [2.22, 1.686, 21.068], [3.499, 3.647, 18.527], [0.881, 10.127, 24.255], [0.816, 6.917, 17.204], [1.937, 0.997, 15.675], [7.884, 8.88, 17.996], [1.432, 2.114, 18.832], [10.398, 8.386, 17.41], [8.105, 1.265, 17.316], [8.06, 3.593, 15.786], [1.316, 5.442, 12.525], [9.955, -0.113, 19.337], [6.948, 0.606, 19.718], [0.644, 6.645, 15.248], [4.216, 7.434, 16.043], [4.897, 8.686, 17.454], [1.849, 3.626, 17.691], [7.104, 1.396, 13.608], [4.881, 5.823, 16.713], [4.813, 7.266, 12.214], [1.831, 5.416, 14.408], [7.532, 1.781, 15.447], [9.562, 5.412, 17.051], [4.71, 3.496, 13.877], [4.553, 1.346, 16.219], [3.072, 3.889, 14.153], [10.288, 6.664, 19.108], [6.158, 0.42, 16.013], [7.873, 8.859, 21.074]]}, "run_times": ["melt and quench of 2 cells with the learned potential PET-MAD, 64 runs (170 atoms): 2,487 to 5,472 s each on 4 vCPUs (AMD EPYC, Intel Xeon).", "r²SCAN relaxation, 128 runs (170 atoms): 121 to 1,749 s each on 16 vCPUs (AMD EPYC, Intel Xeon).", "HSE06 single point, 4 runs (170 atoms): 461 to 986 s each on 16 vCPUs (AMD EPYC, Intel Xeon)."]}